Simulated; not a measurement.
{"formula": "RbNa2LiF4", "space_group": "Cmcm", "property": "orbital make-up of the electronic states", "method": {"name": "r²SCAN, with Löwdin's projections of the states", "program": "our DFT code", "known_error": "In our tests on 61 crystals, our DFT code and VASP agreed within 0.05 eV on a centre and 1 point on a share nine times in ten, but another choice of orbitals often changes a share by 10 to 60% of itself, and typically moves a centre by 0.1 eV, or by 0.3 for an early metal's d and 0.7 for a metal's p."}, "notes": ["Our DFT code projects the states on free atoms' orbitals, made orthogonal by Löwdin's method, and our own script averages over energy, so counts and shares are approximate.", "A shell's centre is the mean energy of the middle 80% of its filled states, over all its element's atoms, and its marks are the means around their 10% and 90% points. Its count includes its share of the bonds, so a formally empty shell has one too.", "What a shell has below the lowest energy that is counted, as in the 2s bands of N, O and F, is left out, so its count can be short.", "Energies are from the valence-band top, and states are counted down to −12 eV, or −17 for Rb 4p. A shell may have gaps between its marks, so its centre is a mean and needn't be a level. Weight in a distant band can pull a mark far out, and the centre too.", "The shares of the highest filled and the lowest empty state are means over any states that are degenerate with them. Those within 0.3 eV can differ, since a flatter band nearby can outweigh that state.", "These states are calculated without spin–orbit coupling, which would split Rb 4p.", "The remaining notes are on the crystal's structure and ground state.", "The gap of a halide in r²SCAN is typically 25 to 35% too narrow, by our tests."], "caution": "Some of these results are doubtful; see the notes after them.", "structure": {"cell": {"a": 3.369, "b": 11.595, "c": 11.289}, "sites": [["Rb", "4c", 0, 0.1026, 0.25], ["Na", "8f", 0, 0.3674, 0.044], ["Li", "4c", 0, 0.8342, 0.25], ["F", "4a", 0, 0, 0], ["F", "4c", 0, 0.4089, 0.25], ["F", "8f", 0, 0.253, 0.6168]], "relaxed_in": "r²SCAN", "starting_structure": "a calculated one from the Alexandria database"}, "values": {"filled_shells": {"Rb 4p": {"electrons_per_atom": 5.9, "centre_eV": -7.24, "lower_mark_eV": -7.8, "upper_mark_eV": -6.9}, "F 2p": {"electrons_per_atom": 5.8, "centre_eV": -0.74, "lower_mark_eV": -1.6, "upper_mark_eV": -0.1}}, "shares_within_0.3_eV_of_the_valence_band_top_percent": {"F 2p": 98, "the rest": 2}, "shares_within_0.3_eV_of_the_conduction_band_bottom_percent": {"F 2p": 1, "the rest": 99}, "shares_of_the_highest_filled_state_percent": {"F 2p": 98, "the rest": 2}, "shares_of_the_lowest_empty_state_percent": {"the rest": 100}}, "ground_state": {"method": "r²SCAN", "program": "our DFT code", "energy_above_hull_meV_per_atom": 22, "magnetic_order": "none"}, "notes_on_the_results": {"notes": ["The highest energy at which Rb 4p holds most of the states is −6.59 eV, and the next band begins 4.75 eV above that.", "The rest of the states lies in shells that aren't named, such as most elements' outer s, or in no orbital, as between the atoms. At the conduction-band bottom it is so large that the named shells are a poor description. Most metals' empty p shells aren't projected on, so their neighbours' counts and shares take in part of that weight."]}, "run_times": {"this_property": ["Our DFT code, r²SCAN single point with density of states (16 atoms, 192 k-points, 1,445-point k-mesh for the density of states): 34 s on 16 vCPUs (Intel Xeon)."]}}